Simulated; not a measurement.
{"formula": "CoBO3", "space_group": "R-3c", "property": "effective masses", "method": {"name": "r²SCAN+U without spin–orbit coupling or phonons, as the bare bands' conductivity masses, averaged over each edge's carriers at 300 K", "program": "The DFT code and BoltzTraP2 26.3.1", "known_error": "We have no test on the edges of a gap that may lie between d levels, whose masses depend strongly on the functional and the U."}, "notes": ["A carrier's mass is the harmonic mean over directions.", "The distance to the next band is the least at one k-point, among the states within 0.1 eV of the edge.", "Coordinates of k are in the reciprocal axes of the conventional cell.", "The remaining notes are on the crystal's structure and ground state.", "In a compound of low-spin Fe, Co or Ni without moments, the gap in r²SCAN+U can be too wide as well as too narrow."], "caution": "Some of these results are doubtful; see the notes after them.", "structure": {"cell": {"a": 4.456, "c": 13.67}, "sites": [["Co", "6b", 0, 0, 0], ["B", "6a", 0, 0, 0.25], ["O", "18e", 0.3081, 0, 0.25]], "relaxed_in": "r²SCAN+U (U = 2.3 eV on Co)", "starting_structure": "a calculated one from the Open Quantum Materials Database"}, "values": {"electron_mass_mₑ": 1.8, "electron_masses_by_direction_mₑ": {"in the ab plane": 1.8, "along c": 1.8}, "electron_density_of_states_mass_mₑ": 4.4, "effective_density_of_conduction_states_at_300_K_per_cm3": 2.3e+20, "conduction_bottom_at": "zone-boundary point k = (0, 0.5, 1)", "distance_to_the_next_conduction_band_eV": 0.53, "hole_mass_mₑ": 1.9, "hole_masses_by_direction_mₑ": {"in the ab plane": 3.0, "along c": 1.1}, "hole_density_of_states_mass_mₑ": 6.5, "effective_density_of_valence_states_at_300_K_per_cm3": 4.2e+20, "valence_top_at": "near k = (0.22, 0.39, 1)", "distance_to_the_next_valence_band_eV": 0.25}, "ground_state": {"method": "r²SCAN+U", "program": "dft", "energy_above_hull_meV_per_atom": 49, "magnetic_order": "none"}, "notes_on_the_results": {"notes": ["The gap of these bands, 1.86 eV, is well under HSE06's with spin–orbit coupling, 3.25, but HSE06 can overstate the gaps of such compounds, so either may be the nearer."]}, "run_times": {"this_property": ["r²SCAN+U single point with band energies, 2 runs (10 atoms, 480 k-points): 11 s (bands at 72 k-points) and 11 s (bands at 122 k-points) on 4 vCPUs (AMD EPYC).", "r²SCAN+U single point with band energies, 4 runs (10 atoms, 480 k-points): from 8 s (bands at 283 k-points) to 10 s (bands at 265 k-points) on 16 vCPUs (AMD EPYC), summing to 35 s.", "BoltzTraP2, band interpolation and Boltzmann transport (10 atoms, 4 bands, 706 irreducible k-points): 42 s on 4 vCPUs (AMD EPYC).", "Together these used 14 vCPU-minutes."]}}